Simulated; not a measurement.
{"material": "amorphous Ca₀.₇Ti₀.₃O₀.₇₉N₀.₃₄ on GaN", "family": "amorphous insulators on GaN and silicon carbide", "design": {"channel": "GaN", "host": "Ca", "guest": "Ti", "share": 0.3, "nitrogen": 0.3}, "what": "one cell of amorphous Ca₀.₇Ti₀.₃O₀.₇₉N₀.₃₄", "formula": "Ca37Ti16N18O42", "method": "Quenched from the melt with the learned potential PET-MAD, which also gave the vibrations, and relaxed with its cell in r²SCAN (our DFT code). The gap with vibrations is from one snapshot, so its difference from the gap at rest is noisy. A gap is at Γ. It passes over one filled level for every 20 anions, and up to as many empty ones that are spread over fewer than ten atoms. The optical permittivity is from r²SCAN in VASP.", "check_against_measurements": {"summary": "Barriers for holes were compared with 18 photoemission values from three groups, mostly of simple oxides on GaN. A change of insulator within one group's values was 0.63 eV off, against 1.03 eV for predicting no change, but among the metal oxides alone it was hardly better than predicting no change. Barriers for electrons failed the same check (1.6 eV off, no better than no change), and oxynitrides, the interface's own dipole and the other properties are unchecked.", "properties": {"barrier for holes": {"bar": "missed, with an error in a change of 0.63 eV, where 0.5 was allowed and predicting no change gives 1.03", "least_change_taken_as_resolved": "0.65 eV"}}, "failed": {"barrier for electrons": "an error in a change of 1.63 eV, against a bar of 0.50 and 1.60 for predicting no change"}}, "known_limit": "Against 12 measured cases on GaN and SiC, ten of this method's conduction edges were within about 0.8 eV, as often high as low. MgO's was about 3 eV too low, and that of an oxide of Al and Ti 1.5 eV too high. So a change in the barrier for electrons between insulators was no better than predicting none.", "caveats": ["By our own rule, a cell is partly crystallised if its cations' strongest Bragg peak is over half a perfect crystal's. Glassy ones have 0.15 to 0.4 of it, and some lie between.", "The hybrid's gaps of these glasses can miss those of real films by about 2 eV either way. Silica's is 9.9 eV against a measured 8.9 (Afanas'ev and Stesmans, 2000), and MgO's barriers on GaN are 2.3 eV for holes and 0.1 for electrons, against a measured 1.2 and 2.8 (Supardan and colleagues, 2019)."], "quench_ps": 13.8, "partly_crystallised": false, "density_g_cm3": 2.959, "optical_permittivity_zz": 3.931, "gap_ev": {"r2scan": 2.641, "hse06": 3.495, "dielectric_dependent_pbe0": 4.262, "dielectric_dependent_pbe0_with_vibrations": 3.956}, "cations": {"Ca": {"anions_around": 5.324, "median_bond_angstrom": 2.386}, "Ti": {"anions_around": 4.312, "median_bond_angstrom": 1.882}}, "largest_force_left_ev_angstrom": 0.04, "structure_from_learned_potential": {"lattice_angstrom": [[12.124, 0.0, 0.0], [0.0, 12.124, 0.0], [0.0, 0.0, 12.124]], "sites_fractional": [["O", 0.4093, 0.4042, 0.071], ["O", 0.0364, 0.1079, 0.5953], ["O", 0.5853, 0.725, 0.4684], ["Ca", 0.6394, 0.8407, 0.6084], ["N", 0.5272, 0.835, 0.0806], ["Ca", 0.0474, 0.3953, 0.0793], ["Ca", 0.5124, 0.7616, 0.2997], ["Ti", 0.1744, 0.1698, 0.0218], ["Ti", 0.4428, 0.5754, 0.7484], ["Ti", 0.9977, 0.113, 0.4425], ["Ti", 0.8762, 0.7193, 0.6355], ["O", 0.5401, 0.9868, 0.5185], ["N", 0.5385, 0.6154, 0.1607], ["N", 0.1841, 0.2782, 0.4936], ["O", 0.0401, 0.2139, 0.9709], ["Ca", 0.1696, 0.3164, 0.3052], ["Ca", 0.476, 0.041, 0.3419], ["Ca", 0.7638, 0.7168, 0.3813], ["O", 0.4853, 0.8836, 0.7337], ["Ca", 0.6741, 0.1223, 0.5212], ["O", 0.4215, 0.274, 0.533], ["Ca", 0.3921, 0.2475, 0.1721], ["Ca", 0.1614, 0.9388, 0.5685], ["Ca", 0.1554, 0.8672, 0.0637], ["O", 0.2116, 0.9408, 0.742], ["N", 0.0206, 0.9614, 0.4267], ["O", 0.7867, 0.4562, 0.7506], ["Ti", 0.9456, 0.4864, 0.67], ["Ca", 0.8008, 0.4639, 0.1728], ["Ti", 0.636, 0.7238, 0.1115], ["N", 0.6872, 0.3099, 0.5938], ["O", 0.0261, 0.7596, 0.9805], ["Ca", 0.8364, 0.3434, 0.4675], ["O", 0.6973, 0.8039, 0.2342], ["N", 0.7149, 0.6899, 0.9852], ["O", 0.7156, 0.418, 0.0166], ["Ca", 0.3032, 0.3859, 0.9222], ["N", 0.7895, 0.1952, 0.8159], ["Ca", 0.9044, 0.9604, 0.6097], ["N", 0.3516, 0.8765, 0.2595], ["O", 0.2887, 0.1824, 0.9282], ["Ca", 0.965, 0.1364, 0.1427], ["N", 0.0905, 0.4764, 0.6003], ["O", 0.7866, 0.1037, 0.1219], ["O", 0.7333, 0.0051, 0.6584], ["Ca", 0.4898, 0.0138, 0.8944], ["Ca", 0.5128, 0.2859, 0.69], ["Ca", 0.55, 0.3452, 0.4027], ["Ca", 0.1591, 0.6538, 0.6455], ["N", 0.8716, 0.5748, 0.5625], ["O", 0.8925, 0.3082, 0.1459], ["O", 0.5052, 0.5014, 0.507], ["Ca", 0.7564, 0.2126, 0.268], ["O", 0.8135, 0.8085, 0.5329], ["Ca", 0.3828, 0.6984, 0.0453], ["Ca", 0.8121, 0.5433, 0.9138], ["O", 0.0532, 0.1626, 0.3109], ["N", 0.3271, 0.8912, 0.989], ["Ti", 0.4449, 0.001, 0.6376], ["Ti", 0.0692, 0.6161, 0.9132], ["O", 0.6804, 0.9594, 0.9087], ["O", 0.8505, 0.1542, 0.4348], ["Ti", 0.0958, 0.3162, 0.614], ["Ti", 0.0365, 0.8149, 0.3703], ["Ca", 0.0311, 0.5594, 0.4244], ["Ca", 0.184, 0.0221, 0.2799], ["Ti", 0.459, 0.6421, 0.5184], ["O", 0.1524, 0.2706, 0.7429], ["O", 0.1619, 0.5111, 0.9624], ["N", 0.3484, 0.6305, 0.6298], ["O", 0.9748, 0.5815, 0.7931], ["Ca", 0.6001, 0.7547, 0.846], ["O", 0.7825, 0.7474, 0.748], ["Ca", 0.0479, 0.6431, 0.1715], ["O", 0.9428, 0.6972, 0.33], ["Ca", 0.6767, 0.5177, 0.6054], ["O", 0.011, 0.7941, 0.647], ["O", 0.2514, 0.6634, 0.1826], ["Ti", 0.7873, 0.3094, 0.7099], ["O", 0.1336, 0.0452, 0.0999], ["O", 0.5688, 0.6408, 0.6834], ["O", 0.3729, 0.6652, 0.3862], ["Ti", 0.3099, 0.1854, 0.4762], ["Ca", 0.6646, 0.9747, 0.1065], ["O", 0.0671, 0.4782, 0.2655], ["N", 0.1189, 0.8303, 0.2485], ["Ca", 0.3204, 0.4337, 0.5101], ["N", 0.3193, 0.144, 0.3328], ["Ca", 0.7833, 0.2515, 0.0008], ["O", 0.485, 0.0647, 0.1158], ["O", 0.3095, 0.0502, 0.5624], ["O", 0.4383, 0.4253, 0.7872], ["O", 0.6013, 0.1708, 0.3518], ["O", 0.9569, 0.5518, 0.0327], ["Ca", 0.5515, 0.4959, 0.001], ["Ca", 0.3784, 0.5193, 0.2227], ["Ca", 0.0668, 0.8624, 0.8146], ["Ca", 0.84, 0.8199, 0.9233], ["O", 0.2016, 0.2771, 0.1212], ["Ca", 0.3263, 0.8035, 0.8082], ["N", 0.4621, 0.1103, 0.7338], ["N", 0.9092, 0.9825, 0.814], ["Ti", 0.4106, 0.9278, 0.1116], ["O", 0.3584, 0.3809, 0.3306], ["O", 0.7303, 0.3934, 0.3311], ["Ti", 0.7681, 0.0385, 0.8043], ["Ti", 0.2581, 0.7589, 0.3003], ["Ca", 0.9893, 0.1687, 0.791], ["O", 0.1518, 0.7433, 0.4466], ["N", 0.9328, 0.3251, 0.6449], ["Ca", 0.2648, 0.1236, 0.7513], ["N", 0.4406, 0.6496, 0.8765], ["O", 0.1662, 0.6996, 0.8253]]}, "structure_after_r2scan": {"lattice_angstrom": [[12.199, 0.084, -0.117], [0.084, 12.162, 0.195], [-0.117, 0.195, 12.007]], "sites_fractional": [["O", 0.4107, 0.4022, 0.0759], ["O", 0.0314, 0.1027, 0.587], ["O", 0.5824, 0.7156, 0.482], ["Ca", 0.6393, 0.8397, 0.6112], ["N", 0.5323, 0.8395, 0.0661], ["Ca", 0.0424, 0.4001, 0.0813], ["Ca", 0.5121, 0.756, 0.3067], ["Ti", 0.1664, 0.1794, 0.0235], ["Ti", 0.4489, 0.5737, 0.7567], ["Ti", 0.9867, 0.1092, 0.4363], ["Ti", 0.8819, 0.7126, 0.6456], ["O", 0.5411, 0.9892, 0.519], ["N", 0.5314, 0.6197, 0.1645], ["N", 0.192, 0.2761, 0.4964], ["O", 0.0299, 0.2231, 0.9711], ["Ca", 0.1708, 0.3181, 0.3068], ["Ca", 0.4768, 0.0402, 0.3378], ["Ca", 0.771, 0.7126, 0.3896], ["O", 0.4881, 0.8819, 0.7375], ["Ca", 0.6719, 0.1266, 0.5169], ["O", 0.4274, 0.2688, 0.5343], ["Ca", 0.3921, 0.2459, 0.1774], ["Ca", 0.1554, 0.9523, 0.5747], ["Ca", 0.1565, 0.8764, 0.0597], ["O", 0.2045, 0.9446, 0.75], ["N", 0.0126, 0.9583, 0.4219], ["O", 0.8001, 0.4499, 0.7444], ["Ti", 0.9499, 0.4831, 0.6625], ["Ca", 0.7946, 0.4731, 0.1603], ["Ti", 0.6326, 0.7251, 0.1185], ["N", 0.6881, 0.3141, 0.5841], ["O", 0.0308, 0.7584, 0.9821], ["Ca", 0.8355, 0.3473, 0.452], ["O", 0.6892, 0.8024, 0.2452], ["N", 0.7193, 0.6862, 0.0021], ["O", 0.715, 0.4208, 0.0035], ["Ca", 0.304, 0.3881, 0.9246], ["N", 0.7932, 0.1918, 0.8078], ["Ca", 0.9002, 0.9542, 0.6058], ["N", 0.3545, 0.8702, 0.2546], ["O", 0.2834, 0.1899, 0.9359], ["Ca", 0.9598, 0.1419, 0.1483], ["N", 0.0968, 0.4734, 0.5993], ["O", 0.7834, 0.11, 0.1165], ["O", 0.733, 0.0028, 0.6558], ["Ca", 0.5037, 0.001, 0.896], ["Ca", 0.5178, 0.2881, 0.6941], ["Ca", 0.5482, 0.3512, 0.4046], ["Ca", 0.1613, 0.6517, 0.6455], ["N", 0.8752, 0.5763, 0.5562], ["O", 0.8882, 0.3144, 0.1485], ["O", 0.4994, 0.4977, 0.5224], ["Ca", 0.7404, 0.2225, 0.2547], ["O", 0.8089, 0.8025, 0.5426], ["Ca", 0.3829, 0.7056, 0.0483], ["Ca", 0.8068, 0.5521, 0.8984], ["O", 0.055, 0.1656, 0.3142], ["N", 0.3271, 0.8971, 0.987], ["Ti", 0.4507, 0.004, 0.6408], ["Ti", 0.0682, 0.6132, 0.9091], ["O", 0.6902, 0.955, 0.9112], ["O", 0.8414, 0.1565, 0.4213], ["Ti", 0.0991, 0.3134, 0.6112], ["Ti", 0.0372, 0.8143, 0.3669], ["Ca", 0.037, 0.5628, 0.421], ["Ca", 0.1821, 0.0244, 0.2804], ["Ti", 0.4518, 0.6393, 0.519], ["O", 0.1503, 0.2571, 0.7419], ["O", 0.1585, 0.5055, 0.9596], ["N", 0.3554, 0.6459, 0.6388], ["O", 0.9779, 0.5867, 0.7781], ["Ca", 0.5997, 0.7505, 0.8587], ["O", 0.7935, 0.7362, 0.7631], ["Ca", 0.0443, 0.6504, 0.1632], ["O", 0.9427, 0.7022, 0.3235], ["Ca", 0.678, 0.5211, 0.6033], ["O", 0.0113, 0.7931, 0.6453], ["O", 0.2471, 0.6665, 0.1782], ["Ti", 0.7936, 0.307, 0.6982], ["O", 0.1292, 0.0519, 0.1004], ["O", 0.586, 0.6232, 0.716], ["O", 0.3681, 0.6603, 0.3866], ["Ti", 0.315, 0.1824, 0.4796], ["Ca", 0.6688, 0.9752, 0.112], ["O", 0.0662, 0.4813, 0.2619], ["N", 0.1199, 0.8358, 0.2455], ["Ca", 0.3202, 0.4273, 0.5131], ["N", 0.3182, 0.1412, 0.3359], ["Ca", 0.7954, 0.2594, 0.9896], ["O", 0.4877, 0.0618, 0.1246], ["O", 0.3116, 0.0479, 0.5716], ["O", 0.4338, 0.4222, 0.7886], ["O", 0.5911, 0.1785, 0.3454], ["O", 0.9551, 0.5554, 0.0189], ["Ca", 0.5492, 0.4971, 0.0074], ["Ca", 0.3714, 0.5181, 0.2181], ["Ca", 0.0637, 0.857, 0.8134], ["Ca", 0.842, 0.8181, 0.9328], ["O", 0.1965, 0.282, 0.124], ["Ca", 0.3249, 0.8019, 0.8052], ["N", 0.4703, 0.1093, 0.7389], ["N", 0.9109, 0.9785, 0.8119], ["Ti", 0.4136, 0.9276, 0.109], ["O", 0.3561, 0.3828, 0.3341], ["O", 0.7212, 0.4011, 0.3203], ["Ti", 0.7712, 0.0355, 0.802], ["Ti", 0.2559, 0.7576, 0.2961], ["Ca", 0.9918, 0.1607, 0.7877], ["O", 0.1498, 0.7334, 0.4418], ["N", 0.9362, 0.3216, 0.6303], ["Ca", 0.2722, 0.1191, 0.7647], ["N", 0.4385, 0.6449, 0.8849], ["O", 0.1673, 0.6982, 0.8251]]}, "run_times": ["r²SCAN and HSE06 on the channel's crystal in our DFT code (4 atoms): 11 s on 16 vCPUs (Intel Xeon).", "melt, quench and vibrations of the glass with PET-MAD, 6 runs (113 atoms): 1,078 to 2,360 s each on 4 vCPUs (AMD EPYC, Intel Xeon).", "r²SCAN relaxation of the glass in our DFT code, 6 runs (113 atoms): 235 to 1,041 s each on 16 vCPUs (Intel Xeon).", "levels of the glass in our DFT code, once with HSE06 and twice with dielectric-dependent PBE0, 6 runs (113 atoms): 518 to 811 s each on 16 vCPUs (Intel Xeon).", "melt and quench of the insulator on the channel with PET-MAD, 10 runs (297 atoms): 573 to 1,589 s each on 16 vCPUs (AMD EPYC, Intel Xeon).", "r²SCAN relaxation of the stack in our DFT code, 10 runs (387 atoms): 512 to 1,452 s each on 16 vCPUs (Intel Xeon)."]}